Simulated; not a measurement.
{"formula": "Ca2MgMoO6", "space_group": "P2_1/c", "property": "dielectric response", "method": {"name": "r²SCAN perturbation theory, at 0 K", "program": "dft", "known_error": "In our tests against measurements, in r²SCAN, electronic permittivities under 5, in transition metals' compounds, were typically 10% off (4 crystals), and static ones from 20 to 40 were 16% off (20, mostly measured at room temperature)."}, "notes": ["The indices and the reflectance, at normal incidence, hold well below the gap and above the vibrations, and the polarisability is by Clausius and Mossotti's relation. A single permittivity is a mean over directions, and the single index and the reflectance follow from the mean electronic permittivity. The principal indices are listed lowest first, and the birefringence is their spread.", "Tensors have x along a and y in the plane of a and b, and a Born tensor is that of the atom at its site's listed position, with a row for each direction of the field. An element's sites are numbered in the structure's order.", "The listed frequencies are harmonic, at Γ and transverse, with each degenerate set given once. Stability away from Γ wasn't calculated.", "The remaining notes are on the crystal's structure and ground state.", "The gap in r²SCAN is typically 20 to 30% too narrow, by our tests."], "caution": "Some of these results are doubtful; see the notes after them.", "values": {"static_permittivity": 22.0, "electronic_permittivity": 4.49, "ionic_permittivity": 17.5, "refractive_index": 2.12, "principal_refractive_indices": [2.097, 2.125, 2.134], "birefringence": 0.037, "reflectance_below_the_gap": 0.129, "electronic_polarisability_Å3_per_formula_unit": 14.8, "static_permittivity_tensor": [[21.1, 0, 0.3], [0, 21.1, 0], [0.3, 0, 23.9]], "electronic_permittivity_tensor": [[4.48, 0, 0.08], [0, 4.51, 0], [0.08, 0, 4.47]], "born_charges_e": [{"site": "Ca", "mean": 2.45, "tensor": [[2.5, 0.13, 0.19], [0.18, 2.45, 0.12], [-0.11, 0.3, 2.41]]}, {"site": "Mg", "mean": 2.8, "tensor": [[2.74, 0.28, -0.38], [-0.27, 2.87, 0], [0.37, 0.1, 2.79]]}, {"site": "Mo", "mean": 7.03, "tensor": [[7.07, 0.25, 0.14], [0.18, 7.03, -0.15], [0.13, -0.03, 7.0]]}, {"site": "O1", "mean": -2.43, "tensor": [[-3.18, 0.87, -0.32], [0.91, -2.32, 0.33], [-0.39, 0.18, -1.81]]}, {"site": "O2", "mean": -2.48, "tensor": [[-2.27, -0.96, -0.36], [-0.95, -3.33, -0.53], [-0.4, -0.45, -1.83]]}, {"site": "O3", "mean": -2.46, "tensor": [[-1.96, 0.01, 0.61], [0.12, -1.74, 0.23], [0.65, 0.29, -3.67]]}], "infrared_active_frequencies_cm-1": [106, 123, 143, 158, 178, 190, 192, 209, 226, 255, 269, 273, 285, 289, 312, 313, 322, 326, 339, 348, 371, 376, 387, 401, 447, 451, 483, 590, 592, 607, 616, 618, 655], "permittivity_that_each_adds": [0.01, 0.06, 0.18, 2.64, 0.02, 0.07, 1.16, 1.38, 1.99, 0.14, 0.71, 1.13, 0.11, 1.32, 1.5, 0.0, 0.49, 0.43, 1.49, 0.25, 0.36, 0.05, 0.32, 0.33, 0.02, 0.01, 0.0, 0.13, 0.45, 0.44, 0.0, 0.31, 0.0], "other_optical_frequencies_cm-1": [152, 174, 177, 188, 200, 207, 213, 249, 254, 266, 312, 314, 404, 419, 465, 472, 473, 492, 555, 564, 569, 708, 789, 801], "highest_polar_longitudinal_frequency_cm-1": 774}, "structure": {"cell": {"a": 5.39, "b": 5.551, "c": 9.378, "beta": 124.97}, "sites": [["Ca", "4e", 0.236, 0.0523, 0.7479], ["Mg", "2a", 0, 0, 0], ["Mo", "2d", 0.5, 0, 0.5], ["O", "4e", 0.1698, 0.195, 0.4563], ["O", "4e", 0.2592, 0.716, 0.4511], ["O", "4e", 0.348, 0.0272, 0.2595]], "relaxed_in": "r²SCAN", "starting_structure": "a calculated one from the Alexandria database"}, "ground_state": {"method": "r²SCAN", "program": "dft", "energy_above_hull_meV_per_atom": 0, "magnetic_order": "none"}, "notes_on_the_results": {"notes": ["The k-mesh may be coarse for the vibrations. It wasn't refined further, since a small error in their forces would change the static permittivity by under 4%.", "Of the 17.5 that the ions add to the mean permittivity, 2.64 comes from the vibration at 158 cm⁻¹ (kinetic energy 48% O and 45% Ca), 1.99 from that at 226 cm⁻¹ (54% Ca and 36% O) and 1.50 from that at 312 cm⁻¹ (44% Mg, 37% O and 14% Mo). The lowest vibration that adds 0.1 or more is at 143 cm⁻¹ (79% Ca and 13% O), and adds 0.18. The polar vibrations' mean frequency, weighted by what each adds and taken over inverse squares, is 236 cm⁻¹.", "The lowest optical vibration's kinetic energy is 46% Mo, 30% Ca and 22% O, and the highest one's 100% O.", "The structure's symmetry forbids piezoelectricity."]}, "run_times": {"this_property": ["r²SCAN DFPT Γ-point phonons, permittivity and Born charges with their ground state (20 atoms, 36 k-points, further k-points of its own for the field's response): 44 s on 16 vCPUs (AMD EPYC)."]}}